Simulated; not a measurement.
{"subject": "Diffusion of one H adatom on Au(100)", "series": ["Adatoms on Au(100), in which the adatom changes", "H adatoms on metals' fcc (100) faces, in which the substrate's metal changes"], "substrate": "The cell has Au₈₀ and one adatom, in 11.60 × 11.60 Å at 90°, and is 23.7 Å high. It was cut from the fcc crystal (a = 4.101 Å in r²SCAN+rVV10), with close-packed rows along x, and its lowest 32 atoms are held. The clean slab was relaxed in each semilocal method, also from one random shake, which found nothing lower by over 0.02 eV. No other reconstruction was tried, whatever the real face does.", "method": {"r²SCAN+rVV10": "Plane-wave PAW in the DFT code, with a cutoff of 510 eV (the middle of a smooth one), 3 × 3 k-points centred on Γ, Gaussian smearing of 0.15 eV extrapolated to zero, and a dipole correction. Sites and saddles were run without spin, unless a test of each found a lower magnetic state. Each site and saddle is converged to 0.03 eV/Å on DFT's own forces, and each saddle's DFT curvature along its path is negative or nearly zero, unless a doubt says otherwise. Forces had an SCF tolerance of 1e-6 eV an atom, which is looser than the default. Each energy had the default, and the program's search for lower electronic states.", "PBEsol": "Converged in the same way at its own lattice constant (-0.4%), with a cutoff of 510 eV. Its points began at r²SCAN+rVV10's, and it had no search of its own for other sites or paths.", "RPBE": "Converged in the same way at its own lattice constant (+2.4%), with a cutoff of 510 eV. Its points began at r²SCAN+rVV10's, and it had no search of its own for other sites or paths.", "search": "The learned potential PET-MAD-S v1.6.0, corrected to this case's 8 r²SCAN+rVV10 points, proposed the structures. From 5 unlike places it found 1 site and traced 1 path between sites. Exchange with the surface's atoms isn't covered. Every energy here is DFT's, but which sites a saddle joins, and the stability of each point in other directions, rest on that corrected potential.", "left_out": "The energies have no zero-point or thermal part, and no spin–orbit coupling. The cell is neutral, and the surface has no defects but those named."}, "known_errors": ["Against 87 measured barriers on flat faces, mostly of metals, r²SCAN+rVV10's median error is 26% (0.08 eV), more often too high than too low, which misses our mark of 20%. Between cases that share an adatom or a substrate and differ by over 0.1 eV, it has the right order in 169 of 186 pairs, with a mean error of 47% of the mean difference. The measurements have errors too, and those of different laboratories sometimes differ severalfold. On the 67 that all three have, the median errors are 25% in r²SCAN+rVV10, 26% in PBEsol and 19% in RPBE.", "Against 26 measured adsorption energies of metal atoms, nearly all on metals, r²SCAN+rVV10's median error is 26% (0.53 eV; always guessing the measured median gives 15%), and it binds too strongly in 21. That misses our mark of 10%.", "A harder search from other starts, begun on another potential, was made for 24 random cases of this sort. It changed none of 31 barriers by over 0.03 eV, and 2 more had a value in only one of the searches. Rearranged structures are only met by chance, and it met one over 0.1 eV below the usual search's lowest in 1 of those cases. In one its lowest site was 1.6 eV (20%) higher.", "In 15 random cases on flat metals, two more layers with a finer k-mesh and more vacuum changed barriers by a mean of 0.01 eV (2% of their mean size) and at most 0.03 eV, and adsorption energies by a mean of 0.04 eV (1% or less of their mean size) and at most 0.14 eV. In 1 case the larger cell gave no barrier. In one more the two cells' lowest sites were unlike structures, 2.8 eV apart.", "In 11 random cases on flat metals, a wider cell changed barriers by a mean of 0.01 eV (3% of their mean size) and at most 0.07 eV, and adsorption energies by a mean of 0.04 eV (1% of their mean size) and at most 0.11 eV. In one more the two cells' lowest sites were unlike structures, 1.1 eV apart."], "meanings": "An adsorption energy is from the clean slab and the free atom, and is negative where the atom binds. A barrier for hopping is the highest saddle on the lowest route that was found from the adatom's lowest site to a copy of it, less that site's energy. A structure counts as rearranged, and not as a site, if an atom of the slab has left its place, or if the adatom lies over 2 Å below where it would touch the slab from above (by covalent radii).", "energies_eV": {"barrier for hopping, in the easiest direction": {"r²SCAN+rVV10": 0.251, "PBEsol": 0.206, "RPBE": 0.242}, "adsorption energy": {"r²SCAN+rVV10": -2.316, "PBEsol": -2.435, "RPBE": -2.069}}, "agreement_between_methods": ["The barrier for hopping spans 0.045 eV among these 3 methods, or 19% of their mean size.", "The adsorption energy spans 0.366 eV among these 3 methods, or 16% of their mean size.", "They agree on the sign of each energy that more than one of them gives."], "rates_per_second": {"about": "At 25, 100, 250 and 400 °C, for crossing one copy of that saddle from the site that its barrier counts from, by transition-state theory with no tunnelling or recrossing. Every method takes r²SCAN+rVV10's prefactors, which treat the adatom alone, on a held slab, as a quantum harmonic oscillator. The prefactors haven't been checked against measurements, and an error of 0.1 eV in a barrier changes a rate 49-fold at 25 °C and 5.6-fold at 400 °C.", "hopping, in the easiest direction": {"prefactor": "4.3e13, 3.6e13, 3.1e13, 2.9e13 (from vibrations of 11.0, 33.1 and 33.6 THz at the site, and 10.7 and 43.0 THz across the saddle)", "r²SCAN+rVV10": "2.5e9, 1.5e10, 1.2e11, 3.8e11", "PBEsol": "1.4e10, 5.9e10, 3.2e11, 8.3e11", "RPBE": "3.5e9, 1.9e10, 1.4e11, 4.5e11", "fastest_over_slowest": "5.8, 4.1, 2.7, 2.2"}}, "routes_in_r²SCAN+rVV10": {"barrier for hopping, in the easiest direction": "Routes of this height span the whole plane. On the corrected potential one of them has 2 moves, of 2.1 and 2.1 Å, and advances by (0.0, -2.9) Å."}, "sites_and_saddles_in_r²SCAN+rVV10": {"lowest site": {"place": "a bridge", "nearest_neighbours_A": "2 Au at 1.76", "height_over_the_clean_slab's_outermost_atom_A": 1.0, "most_displaced_atom_of_the_slab": "Au, by 0.10 Å", "adatom's_Bader_charge_e": -0.06, "adatom's_Hirshfeld_moment_muB": 0.0, "change_in_the_work_function_eV": 0.0, "atoms_around_the_adatom_A": "H 0.00 0.00 0.00; Au 0.00 -1.50 -0.92; Au 0.00 1.50 -0.92; Au -1.45 0.00 -3.04; Au 1.45 0.00 -3.04; Au -2.92 -1.45 -1.01; Au -2.92 1.45 -1.01; Au 2.92 -1.45 -1.01; Au 2.92 1.45 -1.01"}, "saddle of the hop": {"energy_over_the_lowest_site_eV": 0.251, "place": "0.6 Å from a fourfold hollow", "nearest_neighbours_A": "1 Au at 1.69", "height_over_the_clean_slab's_outermost_atom_A": 0.82, "most_displaced_atom_of_the_slab": "Au, by 0.11 Å", "adatom's_Bader_charge_e": -0.04, "adatom's_Hirshfeld_moment_muB": 0.0, "change_in_the_work_function_eV": -0.01, "adatom's_rough_share_of_the_motion_along_the_path": 0.93, "atoms_around_the_adatom_A": "H 0.00 0.00 0.00; Au -1.07 -1.07 -0.75; Au -0.96 1.85 -0.79; Au 1.85 -0.96 -0.79; Au 1.93 1.93 -0.83; Au 0.44 0.44 -2.92; Au -2.46 0.43 -2.86; Au 0.43 -2.46 -2.86; Au -3.96 -1.02 -0.83; Au -1.02 -3.96 -0.83"}}, "clean_surface": {"work_function_eV": {"r²SCAN+rVV10": 5.12, "PBEsol": 5.16, "RPBE": 4.89}, "top_layer's_d_band_centre_from_the_Fermi_level_eV": {"r²SCAN+rVV10": {"Au": -3.55}}}, "free_atom": {"moment_muB": {"r²SCAN+rVV10": 1.0, "PBEsol": 1.0, "RPBE": 1.0}}, "run_times": ["r²SCAN+rVV10 relaxation of a bulk metal in the DFT code (1 atoms): 8 s on 8 vCPUs (AMD EPYC).", "r²SCAN+rVV10 relaxation of a clean slab (80 atoms): 464 s on 16 vCPUs (AMD EPYC).", "search for sites and paths on the learned potential PET-MAD-S v1.6.0 (81 atoms): 61 s on 8 vCPUs (Intel Xeon).", "r²SCAN+rVV10 single points that steer the search in the DFT code, 2 runs (81 atoms): 11 to 20 s each on one H100.", "search for sites and paths on the learned potential PET-MAD-S v1.6.0, corrected to the DFT points so far, 2 runs (81 atoms): 172 to 210 s each on 8 vCPUs (AMD EPYC, Intel Xeon).", "r²SCAN+rVV10 points that settle a minimum, and its search for lower states, in the DFT code (81 atoms): 41 s on one H100.", "r²SCAN+rVV10 points that settle a saddle, and its search for lower states, in the DFT code (81 atoms): 60 s on one H100.", "r²SCAN+rVV10 single point of a clean slab, with the search for lower states, in the DFT code (80 atoms): 1,229 s on 16 vCPUs (AMD EPYC 9755).", "r²SCAN+rVV10 states of a free atom in the DFT code (1 atoms): 43 s on 8 vCPUs (AMD EPYC).", "r²SCAN+rVV10 single points for the adatom's vibrations in the DFT code, 2 runs (81 atoms): 23 to 25 s each on one H100.", "PBEsol relaxation of a bulk metal in the DFT code (1 atoms): 7 s on 8 vCPUs (AMD EPYC).", "PBEsol relaxation of a clean slab, 2 runs (80 atoms): 29 to 380 s each on 16 vCPUs (AMD EPYC, Intel Xeon).", "PBEsol single point of a clean slab, with the search for lower states, in the DFT code (80 atoms): 24 s on one H100.", "PBEsol states of a free atom in the DFT code (1 atoms): 8 s on 8 vCPUs (AMD EPYC).", "PBEsol points that settle a minimum, and its search for lower states, in the DFT code (81 atoms): 33 s on one H100.", "PBEsol points that settle a saddle, and its search for lower states, in the DFT code (81 atoms): 57 s on one H100.", "RPBE relaxation of a bulk metal in the DFT code (1 atoms): 7 s on 8 vCPUs (AMD EPYC).", "RPBE relaxation of a clean slab, 2 runs (80 atoms): 28 to 1,158 s each on 16 vCPUs (AMD EPYC, Intel Xeon).", "RPBE single point of a clean slab, with the search for lower states, in the DFT code (80 atoms): 29 s on one H100.", "RPBE states of a free atom in the DFT code (1 atoms): 10 s on 8 vCPUs (AMD EPYC).", "RPBE points that settle a minimum, and its search for lower states, in the DFT code (81 atoms): 33 s on one H100.", "RPBE points that settle a saddle, and its search for lower states, in the DFT code (81 atoms): 38 s on one H100."]}